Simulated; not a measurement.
{"formula": "Cu3MgFe2O8", "space_group": "R-3m", "property": "surface energy and work function", "of": {"face": "(0 1 -1 2)", "terminations": ["Cu2O4, with Fe at 1.07 Å beneath it as cut", "Fe, with CuMgO4 at 1.00 Å beneath it as cut"]}, "method": {"name": "r²SCAN on a slab", "program": "dft", "known_error": "In our r²SCAN tests on four faces of Fe and Ni, work functions were 0.25 to 1.0 eV too low, and Fe's mean surface energy matched measurement; other magnets' are untested."}, "notes": ["The slab was started in the crystal's magnetic order, and no other was tried at the face.", "The surface stress is rough: in our test on one face of a metal, it went from 0.8 to 1.9 N/m with the mesh and the thickness.", "The moments are sizes, for each element's outermost atoms, however deep those lie. Each is within a sphere whose radius is about 0.4 of its atom's shortest bond, so a change in that bond at the face changes the value by that alone.", "The cut breaks 8.8 Cu–O (1.99 to 2.06 Å), 5.9 Fe–O (1.86 to 1.87 Å) and 2.9 Mg–O (2.05 Å) bonds per nm², for the two new faces together.", "The slab's two sides differ, so its energy and stress are their means, and any pair of numbers is in the order of the terminations.", "The slab's atoms weren't shaken in DFT, so any distortion that orders the orbitals at the face may have been missed. In our tests with a U on six faces whose ions have a choice of orbitals, shaking lowered two surface energies, by 12 and 23%.", "The slab is bare and stoichiometric. A learned potential (PET-OMat) chose its cut and starting positions, from which r²SCAN relaxed it, with its middle held. A reconstruction may have been missed, and no other thickness was tried.", "The remaining notes are on the crystal's structure and ground state.", "r²SCAN binds monovalent Cu in oxides too weakly against divalent Cu and the metal, by about 0.1 eV for each Cu atom in our test against measurement. So it makes Cu₂O unstable against CuO and Cu, though the real one is stable.", "Without a U, r²SCAN can turn an insulating oxide or halide with moments into a metal.", "r²SCAN can give a metal moments that are too large, or that the real one lacks, and can choose the wrong order."], "caution": "Some of these results are doubtful; see the notes after them.", "structure": {"cell": {"a": 5.845, "c": 14.303}, "sites": [["Cu", "9d", 0.5, 0, 0.5], ["Mg", "3a", 0, 0, 0], ["Fe", "6c", 0, 0, 0.379], ["O", "6c", 0, 0, 0.2492], ["O", "18h", 0.1592, 0.8408, 0.0887]], "relaxed_in": "r²SCAN", "starting_structure": "a calculated one, made by putting other elements into a structure from the Materials Project or the Crystallography Open Database and relaxing it with the learned potential PET-OMat", "slab": {"atoms": 42, "thickness_A": 12.4, "surface_cell": {"a": 5.84, "b": 5.85, "gamma": 90.0}}}, "values": {"mean_surface_energy_J_per_m2": 1.26, "work_function_eV": [6.16, 4.89], "mean_tensile_surface_stress_averaged_over_directions_N_per_m": 3.2, "outer_atoms_move_out_from_slab_middle_A": [{"O": {"least": -0.13, "greatest": 0.03}, "Cu": 0.01}, {"Fe": -0.76}], "moment_within_spheres_of_topmost_atoms_μB": [{"Cu": 0.03, "Fe": 3.6}, {"Cu": 0.51, "Fe": 3.54}], "their_moment_within_spheres_in_the_crystal_μB": [{"Cu": 0.8, "Fe": 3.49}, {"Cu": 0.8, "Fe": 3.49}]}, "ground_state": {"method": "r²SCAN", "program": "dft", "energy_above_hull_meV_per_atom": 4, "magnetic_order": "ferrimagnetic"}, "notes_on_the_results": {"notes": ["Relaxing moves Fe atoms by up to 1.1 Å, so the values are of a face that has rearranged, and may no longer end as it was cut.", "In r²SCAN+U (U = 2.5 eV on Fe) the crystal is a metal. Here it's relaxed and cut without the U, which our slabs keep only for closed shells, or for magnets with a clear gap. The slab's d or f electrons may still have settled in other orbitals than the crystal's, which isn't checked directly.", "Another cut of this face gives 1.26 J/m², as the mean of its two sides."]}, "run_times": {"this_property": ["The learned potential PET-OMat, first guess at the structure, which DFT may not use (14 atoms): 7 s on 4 vCPUs (AMD EPYC).", "The learned potential PET-OMat, screening and relaxations of candidate slabs, 4 runs: from 80 s (at most 96 atoms, 1 face) to 6.2 min (at most 96 atoms, 12 faces) on 16 vCPUs (AMD EPYC), summing to 14 min.", "r²SCAN relaxation in a fixed cell, 7 runs (spin-polarised, cell with vacuum): from 3.8 min (42 atoms, 49 k-points, 7 steps) to 27 min (84 atoms, 28 k-points, 8 steps) on 16 vCPUs (Intel Xeon), summing to 88 min.", "r²SCAN single point, 12 runs (spin-polarised): from 72 s (14 atoms, 1,400 k-points) to 18 min (84 atoms, 60 k-points, cell with vacuum) on 16 vCPUs (Intel Xeon), summing to 84 min.", "Together these used 50 vCPU-hours.", "These runs were for 7 cuts of its faces together."]}}